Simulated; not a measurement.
{"step": "SiHCH3* → CH3* + SiH*", "face": "Ru(0001)", "about": "Part of a network of reactions for the thermal atomic layer deposition of Ru on itself. The slab was cut from the crystal at rev-vdW-DF2's lattice (a = 2.711, c = 4.276 Å), and is 6.4 Å thick, with its lowest 50% of atoms held. In rev-vdW-DF2's tests of this slab with Cl, CO and an adatom, a finer k-mesh than the energies' moved an energy of adsorption by up to 0.01 eV (0.5%), a wider cell (where the site was the same) by 0.01 eV (0.6%), and more held layers by 0.07 eV (3.3%), where the percentages are of those energies' mean size.", "method": "Plane-wave PAW DFT in our DFT code. rev-vdW-DF2 made the structures and vibrations, from starts that learned potentials proposed, and r²SCAN+rVV10, optB88-vdW and RPBE are single points on those structures. optB88-vdW is close kin to rev-vdW-DF2, so their agreement shows little, and RPBE has no dispersion, so it binds large fragments too weakly. A star marks what is adsorbed. Each fragment is alone in its cell on a clean face, where a film that grows is crowded and rough. Energies are electronic, with no zero-point energy unless they say so. The slab is Ru64, with its lowest 32 atoms held, in a cell of 1.02 nm² by 22.5 Å, with a dipole correction. Its k-mesh is 2×2 shifted for structures and 3×3 shifted for energies, which are extrapolated from a Gaussian smearing of 0.2 eV. Each energy had a search for lower electronic states. rev-vdW-DF2's also tested for a magnet, and the other methods have spin only where it found one. Wavenumbers are with the slab held still, so by the reduced mass the stretch of a bond to one of its atoms is too low, by up to about half where that atom is much the lighter. Reactants and products are each at their lowest found, and apart, from runs that aren't among those timed here. Atoms count as bonded within 1.22 times the sum of their covalent radii plus 0.1 Å, and hollows of different stacking aren't told apart.", "search": "The learned potential PET-MAD began 18 scans and 40 guesses with the bonds half made, and refined the lowest, which it also tried at 24 other places. Another learned potential climbed from 32 copies of the lowest tops. A second search began from a low pose of SiHCH3* that DFT had relaxed, and DFT also tried pulling that apart. DFT tried 1 of the lowest paths, and a lower one may exist. Moves between sites and conformers are taken to be faster than the step. One calculator jumped between all these structures, which is the likely cause of any warning on its trajectory's energy.", "known_errors": ["Against 15 barriers of small molecules on Ru, Rh, Ir and NiAl, derived from measurements (three are those of functionals that match molecular beams, one of them RPBE), the mean absolute error was 0.41 eV (46% of the mean size) in rev-vdW-DF2, 0.50 (55%) in r²SCAN+rVV10, 0.35 (39%) in optB88-vdW and 0.16 (18%) in RPBE. On average rev-vdW-DF2 put the 7 from the gas 0.56 eV (77%) too low, the 5 splittings on the surface 0.29 eV (31%) too low and the 3 recombinations 0.28 eV (22%) too high. In rev-vdW-DF2, 29 differences between them of over 0.2 eV (0.87 on average) were 58% off, and 86% had the right sign. So rev-vdW-DF2 missed our pass mark (0.2 eV and 25%, with differences under 50% off and 85% right in sign). RPBE met it. Trends between faces are barely tested. No measured case had a halogen, a precursor or a large ligand, or was on Mo or a silicide.", "A random 162 steps were searched again on PET-MAD alone, about three times as hard and from another seed. In rev-vdW-DF2 its top was over 0.1 eV lower (about 14% of a typical barrier) in 24, and that much higher in 11. Only 10 of the lower ones were converged saddles that lead to the products, and those were at most 0.5 eV lower.", "As a test of the program alone, VASP made r²SCAN+rVV10 single points on the same structures for 1099 steps of smaller fragments without spin. Its barriers differed from our DFT code's by a mean 0.004 eV (0.6% of their mean size), and by at most 0.03."], "outcome": "The top is a saddle that was converged on DFT's forces, with a negative curvature along its mode. DFT relaxations from its two sides gave the structures before and after it. Those could stop at 0.05 eV/Å, so either may be a shelf and no true minimum.", "top_above_the_reactants_eV": {"rev-vdW-DF2": 1.1, "r²SCAN+rVV10": 1.15, "optB88-vdW": 1.09, "RPBE": 1.29, "range": "0.20 eV, 17% of their mean size (0.06 eV without RPBE)"}, "reaction_energy_eV": {"rev-vdW-DF2": 0.4, "r²SCAN+rVV10": 0.41, "optB88-vdW": 0.46, "RPBE": 0.73, "range": "0.33 eV, 66% of their mean size (0.06 eV without RPBE)", "signs": "agree"}, "rates": {"about": "By transition-state theory, at kT/h over the highest in free energy of the top and the two sides, with no tunnelling, diffusion or count of equivalent paths. Where two fragments meet, a constant is per site, and is to be multiplied by both coverages. The adsorbate's atoms vibrate harmonically on a rigid slab, with imaginary modes and those under 50 cm⁻¹ raised to that, which understates the entropy of what is loosely bound.", "°C": [200, 300, 400], "forward": {"rev-vdW-DF2_zero_point_change_to_the_top_eV": -0.01, "rev-vdW-DF2_prefactor_over_the_top_at_300_°C_per_s": "2.2e+12", "log10_rate_constant_per_s": {"rev-vdW-DF2": [0.8, 2.8, 4.2], "r²SCAN+rVV10": [0.2, 2.3, 3.8], "optB88-vdW": [0.9, 2.9, 4.3], "RPBE": [-1.2, 1.1, 2.8], "range": [2.1, 1.8, 1.5], "range_without_RPBE": [0.7, 0.6, 0.5]}}, "backward": {"rev-vdW-DF2_zero_point_change_to_the_top_eV": 0.05, "rev-vdW-DF2_prefactor_over_the_top_at_300_°C_per_s": "1.1e+13", "log10_rate_constant_per_s": {"rev-vdW-DF2": [5.0, 6.4, 7.4], "r²SCAN+rVV10": [4.6, 6.1, 7.1], "optB88-vdW": [5.8, 7.1, 8.0], "RPBE": [6.5, 7.7, 8.5], "range": [1.9, 1.6, 1.4], "range_without_RPBE": [1.2, 1.0, 0.9]}}}, "in_rev-vdW-DF2": {"apart": {"SiHCH3*": "Si to 3 Ru; H to 1 Ru", "CH3*": "C to 3 Ru", "SiH*": "Si to 3 Ru"}, "along_the_path": {"before": {"eV_against_the_top_on_the_structures_mesh": -0.18, "parting_C1–Si5_Å": 1.93, "bonded": "Si to 3 Ru"}, "top": {"eV_against_the_top_on_the_structures_mesh": 0.0, "parting_C1–Si5_Å": 2.27, "bonded": "C to 1 Ru; Si to 3 Ru"}, "after": {"eV_against_the_top_on_the_structures_mesh": -0.54, "parting_C1–Si5_Å": 3.3, "bonded": "C to 3 Ru; H to 1 Ru (×2); Si to 3 Ru"}}, "at_the_top": {"bonds_to_the_slab_Å": {"C1–Ru(s)": [2.29], "Si5–Ru(s)": [2.36, 2.37, 2.4]}, "own_bonds_Å": {"C1–H2": 1.11, "C1–H3": 1.1, "C1–H4": 1.1, "C1–Si5": 2.27, "Si5–H6": 1.5}, "bader_charge_e": 0.33, "bader_charges_e": {"C1": -0.41, "H2": 0.03, "H3": 0.03, "H4": 0.03, "Si5": 1.27, "H6": -0.61}, "work_function_eV": {"clean": 5.3, "with_it": 4.91}, "d_band_centre_of_the_bonded_atoms_when_clean_eV": -1.46, "largest_move_of_a_slab_atom_Å": 0.13, "wavenumbers_cm-1": "181i 84 180 203 208 350 366 449 550 723 728 1165 1369 1370 2107 2803 2944 3015", "structure_Å": "C1 0.00 0.00 2.35; H2 0.94 -0.54 2.11; H3 0.30 0.87 2.96; H4 -0.60 -0.70 2.96; Si5 -1.90 1.10 1.77; H6 -2.15 1.24 3.24; Ru(s) -0.40 0.23 0.11; Ru(s) -3.24 0.20 0.04; Ru(s) -1.80 2.70 0.04"}}, "doubts": ["Some of these results are doubtful; see the notes after them."], "notes_on_the_results": {"doubts": ["SiHCH3* is 0.11 eV higher in rev-vdW-DF2 in the lowest pose found with no bond past the usual limit."]}, "run_times": ["a search for a fragment's poses with the learned potential PET-MAD (70 atoms): 191 s on 16 vCPUs (Intel Xeon).", "a search for a step's saddles with the learned potential PET-MAD, 2 runs (70 atoms): 557 to 641 s each on 16 vCPUs (AMD EPYC).", "rev-vdW-DF2 search for a saddle and its ends in our DFT code, with the learned potential PET-MAD choosing the steps, 3 runs (70 atoms): 639 to 1,290 s each on 16 vCPUs (AMD EPYC, Intel Xeon).", "rev-vdW-DF2 relaxation of a slab in our DFT code (64 atoms): 29 s on 16 vCPUs (AMD EPYC).", "rev-vdW-DF2 single point on a slab in our DFT code, with a search for lower electronic states, 3 runs (64 to 70 atoms): 16 to 310 s each on 16 vCPUs (AMD EPYC).", "r²SCAN+rVV10 single point on a slab in our DFT code, with a search for lower electronic states, 2 runs (64 to 70 atoms): 113 to 130 s each on 16 vCPUs (AMD EPYC).", "optB88-vdW single point on a slab in our DFT code, with a search for lower electronic states, 2 runs (64 to 70 atoms): 32 to 48 s each on 16 vCPUs (AMD EPYC).", "RPBE single point on a slab in our DFT code, with a search for lower electronic states, 2 runs (64 to 70 atoms): 24 to 53 s each on 16 vCPUs (AMD EPYC).", "searches for saddles and their ends with a learned potential, and not DFT (70 atoms): 12 s on one shared H100.", "rev-vdW-DF2 force constants of an adsorbate by finite differences in our DFT code (70 atoms): 2,420 s on 16 vCPUs (Intel Xeon)."]}